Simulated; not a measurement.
{"formula": "Sb6O7(SO4)2", "space_group": "Ccc2", "property": "relaxed structure and formation energy", "method": {"name": "r²SCAN", "program": "our DFT code", "known_error": "On oxides and halides in our tests, it missed measured formation enthalpies by 0.07 eV per atom and volumes by 1% on average. Its competing phases and elements may have used any of our builds. Put on one zero, their energies agreed within 0.13 meV per atom in nine of ten, but about one magnetic run in fifty ended in another state."}, "notes": ["A learned potential took the relaxation's first steps, and DFT finished it. No distortion of lower symmetry was looked for, except any that an order of spins or orbitals brings, so the crystal may be unstable against one.", "The values with spin–orbit coupling rest on a further run, with no atom moved. All the others leave it out. In our tests on six compounds, our DFT code and VASP differed by 0.01 eV per atom on average in the coupling's effect on the formation energy.", "The hull is built from a list of measured and predicted phases of these elements, in the same method. Most of those were relaxed by a learned potential and then loosely by DFT, which in a few left the potential's cell as it was.", "A label such as Sb1 counts that element's sites, in the structure's order.", "The formation energy is relative to rhombohedral Sb, O₂ molecules and orthorhombic S₈.", "Our list of phases has no other structure of this formula, so none was compared.", "The gap in r²SCAN is typically 20 to 30% too narrow, by our tests."], "structure": {"cell": {"a": 12.192, "b": 18.908, "c": 5.911}, "sites": [["Sb", "8d", 0.0905, 0.2084, 0], ["Sb", "8d", 0.1081, 0.0663, 0.366], ["Sb", "8d", 0.1901, 0.4343, 0.9782], ["O", "4a", 0, 0, 0.225], ["O", "8d", 0.0075, 0.1656, 0.2669], ["O", "8d", 0.0566, 0.2863, 0.5877], ["O", "8d", 0.077, 0.414, 0.5368], ["O", "8d", 0.1531, 0.1025, 0.046], ["O", "8d", 0.1906, 0.332, 0.3209], ["O", "8d", 0.2175, 0.3463, 0.7245], ["O", "8d", 0.24, 0.0012, 0.2562], ["S", "8d", 0.1328, 0.3458, 0.5343]], "relaxed_in": "r²SCAN", "before_relaxation": {"source": "a measured one from the Crystallography Open Database", "space_group": "Ccc2", "cell": {"a": 12.033, "b": 18.937, "c": 5.859}, "sites": [["Sb", "8d", 0.0928, 0.2071, 0], ["Sb", "8d", 0.1083, 0.0662, 0.3701], ["Sb", "8d", 0.1875, 0.4348, 0.9817], ["O", "4a", 0, 0, 0.2251], ["O", "8d", 0.0066, 0.1653, 0.2665], ["O", "8d", 0.0562, 0.2857, 0.5791], ["O", "8d", 0.0762, 0.4129, 0.5326], ["O", "8d", 0.1536, 0.1014, 0.0466], ["O", "8d", 0.1927, 0.3324, 0.3193], ["O", "8d", 0.2154, 0.345, 0.7265], ["O", "8d", 0.2417, 0.0008, 0.2581], ["S", "8d", 0.1332, 0.3447, 0.5322]]}}, "values": {"formation_energy_eV_per_atom": -1.435, "energy_above_hull_meV_per_atom": 0, "cohesive_energy_eV_per_atom": 4.21, "band_gap_eV": 3.84, "gap_is_direct": false, "least_direct_gap_eV": 3.89, "density_g_per_cm3": 5.04, "volume_Å3_per_atom": 14.81, "magnetic_order": "none", "formation_energy_with_spin_orbit_eV_per_atom": -1.424, "band_gap_with_spin_orbit_eV": 3.78, "least_direct_gap_with_spin_orbit_eV": 3.83, "dimensions_of_bonding": 3, "is_polar": true, "nearest_neighbours_Å": {"O–S": 1.46, "Sb–O": 1.99}, "neighbours": {"Sb1, Sb2 and Sb3": "5 O (4 at 1.99 to 2.38 and 1 at 2.79 to 2.88 Å) [more O from 2.98 Å]", "O1": "4 Sb (2 at 2.00 and 2 at 2.79 Å, the nearest two 131° apart)", "O2": "3 Sb (1 at 1.99, 1 at 2.04 and 1 at 2.32 Å, the nearest two 132° apart)", "O3": "1 S at 1.49 Å and 2 Sb at 2.38 and 2.88 Å", "O4": "1 S at 1.46 Å", "O5 and O8": "3 Sb at 2.01 to 2.22 Å", "O6": "1 S at 1.47 Å and 1 Sb at 2.80 Å (S–O–Sb 120°)", "O7": "1 S at 1.53 Å and 1 Sb at 2.26 Å (S–O–Sb 113°)", "S": "4 O at 1.46 to 1.53 Å"}, "shortest_distances_of_other_pairs_Å": {"Sb–Sb": 3.36}, "lowest_mixture_of_other_formulas": [{"formula": "Sb2O2(SO4)", "space_group": "P2_12_12", "share_of_atoms": 0.671, "formation_energy_eV_per_atom": -1.432, "structure_is_by_analogy": true}, {"formula": "SbO2", "space_group": "C2/c", "share_of_atoms": 0.298, "formation_energy_eV_per_atom": -1.499, "structure_is_from": "the Materials Project"}, {"formula": "Sb2OS2", "space_group": "P-1", "share_of_atoms": 0.031, "formation_energy_eV_per_atom": -0.678, "structure_is_from": "the Materials Project"}], "energy_above_that_mixture_meV_per_atom": -6}, "measured": ["Measured at an unlisted temperature: a = 12.033 Å, b = 18.937 Å and c = 5.859 Å (Fei et al., Inorganic Chemistry, 2012; COD 4330116). The relaxed volume is 2.1% larger. In the measured cell, the relaxed fractional coordinates put every atom within 0.05 Å of its measured place.", "Measured: volume 14.67 Å³/atom (diffraction).", "Measured: volume 14.51 Å³/atom (296 K, diffraction)."], "notes_on_the_results": {"notes": ["Through its 5 O, Sb1 shares edges with 3 Sb, and corners with 2 Sb (Sb–O–Sb 118 to 128°) and 2 S. Through its 5 O, Sb2 shares edges with 3 Sb, and corners with 6 Sb (Sb–O–Sb 107 to 119°). Through its 5 O, Sb3 shares an edge with 1 Sb, and corners with 4 Sb (Sb–O–Sb 119 to 132°) and 2 S. Through its 4 O, S shares corners with 4 Sb.", "The relaxed crystal is itself among the listed phases, one from the Materials Project, and the Materials Project or the COD lists a sample in its space group.", "No moments survive from a start with parallel spins.", "The band gap is indirect, from the zone-boundary point k = (0, 1, 0) to Γ. The least direct gap lies at Γ. Here k is in the reciprocal axes of the conventional cell."]}, "run_times": {"relaxation_and_ground_state": ["The learned potential PET-MAD, first guess at the structure, which DFT may not use (46 atoms): 12 s on 4 vCPUs (Intel Xeon).", "Our DFT code, r²SCAN single point, 2 runs (46 atoms): 19 s (16 k-points, spin-polarised) and 35 s (72 k-points) on 16 vCPUs (AMD EPYC).", "Our DFT code, r²SCAN single point (46 atoms, 12 k-points): 56 s on 4 vCPUs (Intel Xeon).", "Our DFT code, r²SCAN relaxation (46 atoms, 16 k-points, 8 steps): 31 s on 16 vCPUs (AMD EPYC).", "Our DFT code, r²SCAN single point with band energies, 2 runs (46 atoms, 16 k-points): 36 s (bands at 30 k-points) and 2.0 min (bands at 59 k-points) on 16 vCPUs.", "Our DFT code, r²SCAN+SOC single point with band energies (46 atoms, 12 k-points, bands at 12 k-points): 75 s on 16 vCPUs (AMD EPYC).", "Together these used 90 vCPU-minutes."]}}